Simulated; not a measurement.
{"formula": "EuAuGe", "space_group": "Imm2", "property": "optical response and colour of a metal", "method": {"name": "r²SCAN", "program": "dft", "known_error": "In our tests on 21 metals, its reflectance near 633 nm missed the measured one by 4 percentage points in the median, but by 19 to 28 in copper, TiN and AuAl₂, and in an earlier test by 38 in VN."}, "notes": ["The spectrum is that of independent particles, without local fields or spin–orbit coupling. The free electrons' damping isn't calculated, but taken as 0.1 eV. The transitions between bands are smeared by 0.1 eV, and their lifetimes, which would smooth peaks and dips, are left out.", "A reflectance is a flat surface's at normal incidence, and the colour is that of its mirror reflection in daylight. They and ε are means over polarisations. The film is free-standing and has that mean ε, and the sunlight is AM1.5G. The sphere is far smaller than the wavelength, and a value for a range is a mean over photon energy.", "r²SCAN puts the filled d bands of Au too high, so any transitions from them begin too low, in a true metal by some tenths of an eV. These are the figures of the magnetic order that is given, and can change much with that order. The plasma energy and colour can be far off if the moments are false. r²SCAN misplaces the f levels of Eu, so the transitions from or to them are unreliable.", "The lowest plasmon is taken as the first energy at which ε₁ rises through zero with an ε₂ under 2, or under 5 if that zero is sharp. The strongest peak of energy loss can lie far higher. Over 8 eV ε₁ often grazes zero, so the plasmon can be many eV wide, and another zero could have counted. Its energy hasn't been tested against measurement.", "The remaining notes are on the crystal's structure and ground state.", "r²SCAN puts Eu's filled 4f levels too high, which narrows the gap of a compound of divalent Eu or closes it, and its volume can be 5% too small.", "r²SCAN can choose the wrong magnetic order in a metal."], "values": {"unscreened_plasma_energy_of_free_electrons_eV": 2.66, "least_unscreened_plasma_energy_over_polarisations_eV": 2.46, "polarisation_of_plasmon_and_onset": "along a", "lowest_plasmon_eV": 13.27, "interband_onset_eV": null, "reflectance_percent": {"450 nm": 48, "550 nm": 48, "633 nm": 45, "650 nm": 44}, "permittivity_at_633_nm": {"ε1": 9.5, "ε2": 16}, "interband_ε2": {"0.5 eV": 41, "0.75 eV": 26, "1 eV": 22, "1.25 eV": 19, "1.5 eV": 15, "2 eV": 17, "3 eV": 15, "5 eV": 6.8}, "colour_CIELAB": {"L*": 75, "a*": -2, "b*": -1, "C*": 2}, "sunlight_absorbed_by_an_opaque_piece_percent": 51, "daylight_through_a_10_nm_film_percent": 24, "width_of_hyperbolic_range_eV": 0.0, "absorption_of_a_small_sphere_in_water_um2_per_um3": {"400 to 700 nm": 13, "700 to 1350 nm": 6.0}, "mean_interband_ε2_from_800_to_2500_nm": 23}, "structure": {"cell": {"a": 4.59, "b": 7.388, "c": 7.875}, "sites": [["Eu", "2a", 0, 0, 0], ["Eu", "2b", 0, 0.5, 0.0732], ["Au", "4d", 0, 0.2177, 0.371], ["Ge", "4d", 0, 0.3116, 0.7026]], "relaxed_in": "r²SCAN", "starting_structure": "a measured one from the Crystallography Open Database"}, "ground_state": {"method": "r²SCAN", "program": "dft", "energy_above_hull_meV_per_atom": 0, "magnetic_order": "ferromagnetic"}, "notes_on_the_results": {"notes": ["The free electrons' plasma energy is 2.66 eV (2.9 along a, 2.6 along b and 2.5 along c). The plasmon is given for light polarised along a, where the crystal conducts best. That polarisation's ε₁ first rises through zero at 0.61 eV, but with an ε₂ of 35 that is too damped to count as a plasmon. The lowest zero that is sharp, or has little loss, is the plasmon at 13.27 eV.", "Up to 8 eV, the mean ε₂ of the transitions between bands has a local peak of 18 at 2.3 eV. For light polarised along a, the ε₂ of the transitions between bands is already over 1 at 0.3 eV, the lowest energy that is looked at, so no onset is given. A clear window, in which it stays under 1 just above the plasmon, is looked for only where the plasmon lies under 5 eV.", "At 633 nm, depending on the polarisation, it reflects 47% along a, 42% along b and 45% along c, a contrast of 5 points.", "The absorption of a small sphere of it in water has no strong, clear peak between 0.5 and 5 eV, but rises to 78 μm² per μm³ by 5 eV. The sphere's plasmon needs ε₁ near −3.5 and a small ε₂.", "From 3.31 eV to 4.41 eV, ε₁ is negative for one polarisation and positive for another, and that is the widest of several such stretches. But to count as hyperbolic it has to be larger in size than ε₂ in both, and no such range is 0.05 eV wide. Within that stretch it comes nearest at 3.62 eV, where ε is −0.90 + 9.9i along a, 1.6 + 11i along b and −2.0 + 13i along c.", "The remaining notes are on the crystal's structure and ground state.", "Spin–orbit coupling takes the ground state's density of states at the Fermi level from 0.45 to 0.58 per eV per atom."]}, "run_times": {"this_property": ["r²SCAN single point with independent-particle optics (6 atoms, 1,024 k-points, 63 empty bands, spin-polarised): 21 min on 16 vCPUs (AMD EPYC)."]}}